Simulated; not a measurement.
{"material": "amorphous SiO₂/largely crystalline HfO₂ with an oxide layer of 75% Tb and 25% Mg", "family": "dipole layers between amorphous silica and largely crystalline hafnia", "design": {"dopant": "Tb", "codopant": "Mg", "share": 25}, "added_cations_1e14_per_cm2": {"Mg": 1.81, "Tb": 5.44}, "method": "Learned potentials made this structure. NEP89 quenched the two films, and PET-MAD relaxed them, and then, with every mass set to 25 u, melted the middle of the stack at 5000 K, held it at 3200 K for 4.5 ps, cooled it to 1400 K in 9 ps and then to 100 K, and relaxed it. r²SCAN in our DFT code at 500 eV (PAW, Γ point, dipole correction) then relaxed it for up to 12 steps, towards 0.12 eV/Å. Atoms tagged 0 stayed where the potentials put them, and those tagged 2 moved as one body. The undoped stacks' and crystalline oxides' values were calculated beforehand in our DFT code, with the same PAW files. A threshold shift is the vacuum step of a blank, which is the same stack with a layer of HfO₂, less this stack's. The learned potential is poor for open 4f shells, so it melted Y in place of Tb, and only the DFT relaxation tells the two apart. There Tb is trivalent, with its 4f electrons held in the core, so their levels are left out of the gap.", "check_against_measurements": "This method missed its check: for six elements, differences between mean shifts were 0.32 V off, where 0.25 was allowed and predicting no change gives 0.44. That supports a large change's direction, and not its size. The other quantities are unchecked. No measured shift was compared for Tb.", "limits": "There is no silicon channel, gate metal or fixed charge, and the layer was put at the interface by hand. The potentials have no explicit long-range electrostatics. PET-MAD's energies favour large dipoles more than r²SCAN's do, so it probably exaggerates differences between layers. The slab's free faces can set its gap. The melt's height is fixed by an assumed volume for each oxide, which the added thickness mostly repeats.", "note": "This is one small glass. Its step scatters from glass to glass by 0.6 to 1.2 V, depending on the layer, so only the mean of many is a prediction. A state's shares are as our DFT code divides it among the atoms, and another division would give other shares.", "caution": "Some of these results are doubtful; see the notes after them.", "zero_of_the_shifts": "The blank only adds HfO₂ to HfO₂, which should shift nothing, yet its vacuum step lies 0.26 ± 0.05 V from that of the stack with no layer, for an unknown cause. So the zero of these shifts is unsure by about that much, and those from the blank were mostly more negative than the measured ones.", "threshold_shift_of_all_cells_V": {"mean": -0.389, "standard_error": 0.071, "cells": 128, "mean_from_the_stack_with_no_layer": -0.124}, "r2SCAN": {"vacuum_step_hafnia_less_silica_eV": -0.645, "slab_gap_eV": 4.109, "highest_filled_state_shares": {"O": 0.95, "Si": 0.0, "Hf": 0.05, "Tb": 0.0, "Mg": 0.0}, "lowest_empty_state_shares": {"O": 0.62, "Si": 0.12, "Hf": 0.12, "Tb": 0.12, "Mg": 0.02}, "threshold_shift_V": -0.24, "largest_force_left_eV_per_angstrom": 0.106, "dopants": {"Mg": {"effective_coordination_number": 4.08, "oxygen_bond_angstrom": 1.983, "share_of_its_oxygens_on_Si": 0.33, "share_of_its_oxygens_on_Hf": 0.67}, "Tb": {"effective_coordination_number": 5.15, "oxygen_bond_angstrom": 2.261, "share_of_its_oxygens_on_Si": 0.38, "share_of_its_oxygens_on_Hf": 0.67}}, "Si_O_Si_bridges": 41, "oxygens_on_one_Si": 14, "O_O_bonds": 0}, "structure_from_the_learned_potentials": {"cell_angstrom": [10.5, 10.5, 29.0], "elements": "O Si O O O O Si O O O Si O O Si O O Si Si Si O O Si O O O Si Si O Si O O O Si O O Si Si O O Si O Si O Si O O O O Si Si O O Si O O Si O O Si O O O O O O O Si O O O Si O O O Hf O O O O O Hf O O Hf O O Hf O O O Hf O O O Hf O O O Hf O Hf O O O O O O O O O O O Hf O O Hf Hf Hf O O Hf O O Hf Hf Hf Hf Hf Hf Hf O O O Hf Hf Hf O O O O O O Hf O O O Tb O O O Tb Tb O O Mg Tb O O Mg Tb O O Tb", "tags": "0100100010110011011101001011001101001001100010000001001000010111011011111122122211121122122121122121112221121222221121222221212221111111211112121111111111111111111", "positions_angstrom": [[7.891, 5.193, 6.398], [10.18, 10.232, 10.371], [6.822, 0.282, 8.127], [1.609, 0.13, 8.078], [1.835, 1.899, 10.331], [0.536, 1.276, 5.956], [8.693, 3.921, 7.062], [8.406, 7.182, 8.099], [3.125, 9.308, 12.389], [0.491, 7.145, 7.991], [8.623, 4.844, 10.11], [7.923, 1.8, 9.824], [2.058, 3.404, 5.448], [9.74, 7.282, 9.037], [9.791, 6.054, 10.156], [6.635, 8.392, 10.0], [4.563, 2.6, 8.336], [2.171, 8.612, 11.216], [3.065, 8.938, 13.975], [7.292, 5.672, 10.431], [5.439, 8.671, 7.831], [0.497, 4.448, 14.957], [3.94, 5.146, 5.309], [1.858, 6.798, 5.718], [2.355, 5.535, 9.838], [4.308, 0.776, 6.007], [6.184, 6.911, 10.589], [1.149, 9.844, 10.88], [6.03, 9.64, 8.981], [7.02, 7.79, 5.925], [7.211, 1.976, 12.237], [3.958, 1.665, 12.182], [7.302, 1.797, 8.393], [9.634, 8.774, 9.774], [4.41, 7.724, 5.563], [0.564, 7.515, 6.395], [5.416, 6.596, 13.711], [9.622, 7.086, 5.767], [4.414, 2.258, 5.259], [3.097, 2.578, 11.13], [2.07, 4.889, 15.375], [1.221, 1.483, 8.88], [6.127, 2.892, 8.434], [3.434, 6.524, 6.045], [1.377, 6.008, 17.963], [3.928, 3.719, 7.382], [5.436, 10.142, 5.65], [4.317, 1.161, 7.599], [8.194, 6.815, 6.518], [3.628, 3.622, 5.793], [8.135, 2.38, 7.109], [2.601, 3.761, 12.122], [0.884, 2.815, 6.377], [3.536, 6.479, 7.655], [10.224, 0.948, 9.254], [1.424, 10.497, 6.456], [8.848, 4.271, 8.622], [2.868, 0.084, 5.72], [5.616, 8.594, 6.214], [9.083, 3.632, 11.157], [0.703, 9.109, 6.137], [5.888, 6.969, 12.189], [1.69, 8.572, 14.666], [5.303, 0.037, 10.116], [10.112, 3.799, 6.288], [4.096, 2.822, 9.867], [3.382, 6.603, 9.281], [1.507, 2.741, 7.893], [4.905, 6.353, 9.814], [0.252, 5.127, 13.548], [8.5, 2.028, 11.283], [2.99, 8.125, 9.879], [2.995, 6.111, 20.145], [4.204, 7.73, 14.132], [10.11, 0.67, 22.212], [8.362, 10.054, 21.925], [10.123, 0.898, 19.976], [6.61, 9.732, 23.737], [8.361, 7.331, 21.733], [8.358, 2.081, 21.725], [10.142, 4.804, 18.245], [1.155, 3.176, 17.676], [10.173, 3.42, 19.776], [4.859, 8.585, 23.314], [10.141, 6.069, 20.034], [6.377, 10.473, 16.27], [1.359, 8.587, 23.318], [1.358, 4.808, 21.927], [4.711, 6.078, 17.951], [4.859, 10.055, 21.922], [8.359, 3.332, 23.311], [6.628, 3.465, 19.734], [8.36, 4.806, 21.925], [6.182, 9.948, 13.229], [8.547, 7.416, 19.633], [3.111, 2.039, 23.681], [3.114, 7.291, 23.69], [8.318, 1.046, 18.077], [6.61, 5.92, 22.216], [8.511, 3.563, 17.795], [10.102, 10.086, 18.299], [10.134, 0.405, 16.373], [4.857, 4.807, 21.926], [6.606, 7.292, 23.685], [6.608, 2.04, 23.679], [0.658, 8.461, 17.642], [3.869, 10.05, 14.921], [4.856, 7.332, 21.73], [3.193, 0.998, 20.17], [4.857, 2.081, 21.725], [10.106, 2.038, 23.684], [1.359, 10.056, 21.924], [3.109, 0.67, 22.21], [1.356, 7.334, 21.735], [10.189, 8.652, 19.924], [8.398, 2.374, 19.614], [8.361, 8.584, 23.316], [5.747, 9.154, 14.896], [3.108, 9.733, 23.738], [1.356, 2.083, 21.728], [4.858, 3.332, 23.311], [10.111, 9.731, 23.741], [10.107, 7.289, 23.693], [1.318, 7.424, 19.535], [10.109, 5.922, 22.219], [1.428, 2.168, 19.555], [1.358, 3.334, 23.313], [6.611, 0.669, 22.21], [3.108, 5.922, 22.218], [6.638, 10.261, 18.321], [8.193, 8.984, 18.383], [3.122, 3.396, 19.433], [6.598, 0.873, 20.049], [5.165, 1.916, 16.212], [4.602, 7.239, 19.58], [4.843, 2.371, 19.606], [6.608, 4.48, 23.739], [6.614, 6.457, 19.969], [4.784, 0.966, 18.049], [8.564, 6.163, 18.08], [6.497, 7.296, 14.745], [10.109, 4.479, 23.741], [5.655, 0.761, 11.902], [3.107, 4.48, 23.741], [10.114, 5.217, 16.112], [0.15, 2.849, 15.049], [1.096, 5.362, 11.547], [9.387, 0.64, 11.542], [2.94, 8.519, 19.456], [3.448, 2.506, 15.421], [8.711, 2.115, 16.107], [3.091, 4.582, 17.537], [5.082, 3.405, 17.578], [6.763, 2.583, 15.425], [3.385, 3.99, 14.002], [1.511, 1.476, 16.149], [5.302, 8.9, 18.681], [4.898, 5.143, 13.982], [3.402, 10.188, 18.757], [6.658, 4.996, 18.113], [1.42, 7.39, 11.898], [1.608, 0.576, 18.188], [0.869, 7.132, 16.007]]}, "structure_after_r2SCAN": {"cell_angstrom": [10.5, 10.5, 29.0], "elements": "O Si O O O O Si O O O Si O O Si O O Si Si Si O O Si O O O Si Si O Si O O O Si O O Si Si O O Si O Si O Si O O O O Si Si O O Si O O Si O O Si O O O O O O O Si O O O Si O O O Hf O O O O O Hf O O Hf O O Hf O O O Hf O O O Hf O O O Hf O Hf O O O O O O O O O O O Hf O O Hf Hf Hf O O Hf O O Hf Hf Hf Hf Hf Hf Hf O O O Hf Hf Hf O O O O O O Hf O O O Tb O O O Tb Tb O O Mg Tb O O Mg Tb O O Tb", "tags": "0100100010110011011101001011001101001001100010000001001000010111011011111122122211121122122121122121112221121222221121222221212221111111211112121111111111111111111", "positions_angstrom": [[7.891, 5.193, 6.398], [10.202, 10.218, 10.39], [6.822, 0.282, 8.127], [1.609, 0.13, 8.078], [1.841, 1.867, 10.331], [0.536, 1.276, 5.956], [8.693, 3.921, 7.062], [8.406, 7.182, 8.099], [3.167, 9.173, 12.388], [0.491, 7.145, 7.991], [8.626, 4.842, 10.102], [7.95, 1.785, 9.807], [2.058, 3.404, 5.448], [9.74, 7.282, 9.037], [9.791, 6.049, 10.14], [6.657, 8.402, 9.982], [4.563, 2.6, 8.336], [2.167, 8.547, 11.221], [3.132, 8.738, 13.961], [7.302, 5.668, 10.402], [5.439, 8.671, 7.831], [0.639, 4.091, 14.748], [3.94, 5.146, 5.309], [1.858, 6.798, 5.718], [2.412, 5.476, 9.813], [4.308, 0.776, 6.007], [6.203, 6.908, 10.536], [1.161, 9.808, 10.921], [6.03, 9.64, 8.981], [7.02, 7.79, 5.925], [7.2, 1.959, 12.193], [3.95, 1.624, 12.199], [7.302, 1.797, 8.393], [9.644, 8.768, 9.78], [4.41, 7.724, 5.563], [0.564, 7.515, 6.395], [5.494, 6.439, 13.616], [9.622, 7.086, 5.767], [4.414, 2.258, 5.259], [3.108, 2.533, 11.12], [2.172, 4.635, 15.142], [1.221, 1.483, 8.88], [6.127, 2.892, 8.434], [3.434, 6.524, 6.045], [1.532, 5.655, 17.707], [3.928, 3.719, 7.382], [5.436, 10.142, 5.65], [4.317, 1.161, 7.599], [8.194, 6.815, 6.518], [3.628, 3.622, 5.793], [8.135, 2.38, 7.109], [2.624, 3.728, 12.078], [0.884, 2.815, 6.377], [3.536, 6.479, 7.655], [10.237, 0.93, 9.267], [1.424, 10.497, 6.456], [8.848, 4.271, 8.622], [2.868, 0.084, 5.72], [5.616, 8.594, 6.214], [9.087, 3.622, 11.139], [0.703, 9.109, 6.137], [5.88, 6.947, 12.116], [1.769, 8.349, 14.64], [5.28, 0.027, 10.103], [10.112, 3.799, 6.288], [4.112, 2.777, 9.87], [3.4, 6.578, 9.269], [1.507, 2.741, 7.893], [4.941, 6.356, 9.742], [0.242, 4.961, 13.475], [8.509, 2.021, 11.271], [2.98, 8.086, 9.873], [3.184, 5.772, 19.897], [4.268, 7.534, 14.104], [10.304, 0.319, 21.977], [8.557, 9.703, 21.69], [10.307, 0.541, 19.741], [6.805, 9.381, 23.502], [8.556, 6.979, 21.498], [8.552, 1.73, 21.491], [10.344, 4.428, 18.074], [1.301, 2.78, 17.431], [10.379, 3.056, 19.593], [5.054, 8.233, 23.079], [10.339, 5.722, 19.817], [6.585, 10.224, 16.064], [1.553, 8.235, 23.083], [1.553, 4.456, 21.693], [4.884, 5.747, 17.709], [5.054, 9.704, 21.687], [8.553, 2.98, 23.077], [6.813, 3.127, 19.562], [8.555, 4.454, 21.69], [6.204, 9.861, 13.116], [8.757, 7.086, 19.404], [3.305, 1.688, 23.446], [3.309, 6.939, 23.455], [8.504, 0.724, 17.846], [6.804, 5.568, 21.981], [8.677, 3.234, 17.663], [10.27, 9.75, 18.071], [10.308, 0.093, 16.152], [5.052, 4.456, 21.691], [6.801, 6.94, 23.45], [6.803, 1.688, 23.444], [0.778, 8.092, 17.428], [3.933, 9.874, 14.891], [5.05, 6.98, 21.495], [3.388, 0.641, 19.931], [5.052, 1.73, 21.49], [10.3, 1.687, 23.449], [1.553, 9.705, 21.69], [3.304, 0.319, 21.975], [1.551, 6.982, 21.5], [10.391, 8.317, 19.712], [8.58, 2.025, 19.41], [8.555, 8.232, 23.081], [5.842, 8.969, 14.762], [3.303, 9.381, 23.503], [1.55, 1.732, 21.493], [5.052, 2.98, 23.076], [10.306, 9.379, 23.506], [10.301, 6.937, 23.459], [1.509, 7.075, 19.3], [10.303, 5.57, 21.984], [1.618, 1.796, 19.314], [1.552, 2.983, 23.079], [6.806, 0.317, 21.975], [3.303, 5.571, 21.983], [6.827, 9.943, 18.102], [8.376, 8.66, 18.177], [3.289, 3.037, 19.173], [6.789, 0.524, 19.826], [5.372, 1.67, 16.041], [4.786, 6.902, 19.329], [5.026, 2.042, 19.398], [6.803, 4.129, 23.504], [6.812, 6.129, 19.727], [4.985, 0.65, 17.833], [8.805, 5.856, 17.839], [6.616, 7.132, 14.6], [10.303, 4.128, 23.506], [5.661, 0.733, 11.883], [3.302, 4.129, 23.506], [10.206, 4.67, 15.959], [0.429, 2.474, 14.702], [1.082, 5.28, 11.488], [9.403, 0.64, 11.547], [3.126, 8.171, 19.173], [3.656, 2.36, 15.326], [8.966, 1.883, 15.916], [3.269, 4.225, 17.266], [5.306, 3.092, 17.419], [6.973, 2.317, 15.245], [3.537, 3.778, 13.874], [1.743, 1.047, 15.88], [5.496, 8.559, 18.401], [5.03, 4.962, 13.825], [3.601, 9.846, 18.498], [6.862, 4.676, 17.931], [1.394, 7.322, 11.87], [1.8, 0.199, 17.946], [0.821, 6.762, 15.788]]}, "notes_on_the_results": {"known_limit": "Where our DFT code holds a lanthanide's 4f shell in the core, it uses pslibrary's PAW files with an added f projector. That projector was set by agreement with VASP, so a repeat in VASP isn't wholly independent. "}, "run_times": ["melt and quench of 2 cells with the learned potential PET-MAD, 64 runs (163 atoms): 2,876 to 5,284 s each on 4 vCPUs (AMD EPYC, Intel Xeon).", "r²SCAN relaxation in our DFT code, 128 runs (163 atoms): 132 to 1,214 s each on 16 vCPUs (AMD EPYC, Intel Xeon).", "HSE06 single point in our DFT code, 4 runs (163 atoms): 536 to 1,090 s each on 16 vCPUs (AMD EPYC, Intel Xeon)."]}